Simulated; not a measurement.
{"formula": "Y4C7", "space_group": "P2_1/c", "property": "point defect", "of": {"defect": "Y vacancy", "site": ["Y", "4e", 0.0542, 0.1632, 0.1605]}, "method": {"name": "r²SCAN supercell at one k-point, searched from several starting structures in PBEsol, corrected for its size, and set against HSE06's band edges", "program": "VASP 6.6.1, with our DFT code for the band edges and the permittivity, and pydefect 0.10.1 for the correction", "known_error": "This sort of defect wasn't checked systematically, but donors' levels deeper than 0.1 eV were 0.4 eV from measured ones on average, and anion vacancies' 0.6 eV; formation energies were 0.5 eV off for Schottky and Frenkel pairs, nearly all in halides, and a like calculation of neutral oxygen vacancies was 0.8 eV off; those tests had no host whose gap r²SCAN closes."}, "notes": ["An element's sites are numbered in the order in which the structure lists them."], "caution": "Some of these results are doubtful; see the notes after them.", "values": {"host_band_gap_eV": 0.3, "stable_charges": [-1, -2], "further_charges_may_be_stable": true, "transition_levels": [{"charges": "-1/-2", "above_valence_band_eV": null, "below_conduction_band_eV": null}], "formation_energy_with_fermi_level_at_valence_band_top_eV": {"-1": null, "-2": 5.77, "-3": 6.24}, "formation_energy_with_fermi_level_in_mid_gap_eV": 5.46, "growth_for_these_energies": {"favours_the_defect": "most", "chemical_potentials_from_elements_at_0_K_eV": {"Y": -1.23}, "in_equilibrium_with": ["elemental C"]}, "opposite_growth": {"chemical_potentials_from_elements_at_0_K_eV": {"Y": -0.72}, "in_equilibrium_with": ["solid Y₃C₄ from the Materials Project"], "adds_to_formation_energy_eV": 0.51}, "unpaired_electrons": {"-2": 1}}, "structure": {"cell": {"a": 3.712, "b": 13.71, "c": 6.471, "beta": 104.61}, "sites": [["Y", "4e", 0.0542, 0.1632, 0.1605], ["Y", "4e", 0.3675, 0.0553, 0.7397], ["C", "2a", 0, 0, 0], ["C", "4e", 0.2667, 0.6049, 0.0495], ["C", "4e", 0.3805, 0.6964, 0.0472], ["C", "4e", 0.4674, 0.2162, 0.9237]], "relaxed_in": "r²SCAN", "starting_structure": "a calculated one from the Materials Project"}, "ground_state": {"method": "r²SCAN", "program": "our DFT code", "energy_above_hull_meV_per_atom": 0, "magnetic_order": "none"}, "notes_on_the_results": {"notes": ["Charges from +3 to −3 were calculated, in a supercell of 110 atoms whose images lie 11.0 Å apart. There, at one mean-value k-point, away from Γ, VASP relaxed 26 defect structures with PBEsol, and then, with r²SCAN, the best at each charge that the defect held. A relaxation stops, often at its first step in the second functional, once it is predicted to gain under 4 meV more in the first or 8 meV in the second, and that gain is counted. One that runs out of steps may have up to 50 meV left. The size correction (after Kumagai and Oba) uses a static permittivity of 25 to 53 by axis, from our DFT code's perturbation theory with r²SCAN. That functional gives this crystal next to no gap, so the permittivity is a rough one, from a coarse k-mesh that avoids the points of high symmetry. Each of two sites of Y had its own search through the charges. The numbers here are for the site Y1, on which the defect costs least in r²SCAN, to within 0.1 eV, in mid-gap.", "Aligned by the mean electrostatic potential, HSE06's valence-band top lies 0.24 eV below r²SCAN's, and its conduction-band bottom 0.01 eV above r²SCAN's, whose gap is 0.05 eV with the supercell's settings. Unless it is said below, a deep level stays put while those edges move, so its depth changes by that edge's shift.", "With r²SCAN, VASP also ran the states that are stable or nearly so in a larger supercell, of 220 atoms whose images lie 14.8 Å apart, but not every run there finished and came to rest. So they all keep the first cell's energies.", "The level (−1/−2) isn't given: a further hole may well be held like the one before it, but this method can't show how deeply. It isn't known whether the defect can turn positive.", "At a charge of −2, with one unpaired electron and 80% of the atoms' spin on one C and one Y, its 9 nearest C (at first 2.44 to 2.85 Å away) move by up to 0.3 Å outwards and 0.1 Å inwards.", "The levels on the other site are only for information, and are from r²SCAN's energies, counted from HSE06's valence-band top. On Y2 it costs 0.58 eV more in mid-gap, and has (0/−1) not settled; (−1/−2) not settled. So a lower state on another site may have been missed.", "These further numbers aren't settled. By r²SCAN's own states, at 0, −1, −2 and −3, (0/−1) lies 0.75 eV inside the valence band, and (−1/−2) lies 0.23 eV inside the valence band. A carrier in a wide orbital is counted from its band edge there, and moves with it from r²SCAN to HSE06. The energy of so spread a hole depends on the cell. At its one k-point, the perfect crystal's highest filled level lies 0.47 eV below the valence-band top.", "Whether a charge more positive than −1 is stable isn't known, since that turns on an energy that this method can't give.", "These numbers aren't settled, and are only for information. With the Fermi level at the valence-band top, the formation energy came out at 5.75 eV or less at a charge of 0 and 5.75 eV or less at −1. A bound isn't a run's energy, but that of the next charge with a weakly bound carrier added.", "Another form of this crystal is 4 meV per atom lower, so this one may be unstable to a distortion that this supercell can't hold.", "The remaining notes are on the crystal's structure and ground state.", "The ground state's bands, in r²SCAN, touch or overlap only slightly, and that functional can close a real gap."]}, "run_times": {"this_property": ["Our DFT code, r²SCAN single point (22 atoms, 30 k-points): 10 s on 4 vCPUs (AMD EPYC).", "Our DFT code, r²SCAN single point (22 atoms, 120 k-points): 8 s on 16 vCPUs (AMD EPYC).", "Our DFT code, r²SCAN single point with band energies, 3 runs (22 atoms): from 8 s (72 k-points, bands at 4 k-points) to 21 s (80 k-points, bands at 149 k-points) on 16 vCPUs (AMD EPYC), summing to 39 s.", "Our DFT code, HSE06 single point with band energies, 2 runs (22 atoms, 56 k-points): 4.2 min (bands at 5 k-points) and 4.7 min (bands at 3 k-points) on 16 vCPUs (AMD EPYC).", "Our DFT code, r²SCAN DFPT permittivity and Born charges with their ground state (22 atoms, 24 k-points): 1.9 min on 16 vCPUs (AMD EPYC).", "Our DFT code, r²SCAN DFPT Γ-point phonons with their ground state (22 atoms, 24 k-points): 13 min on 16 vCPUs (AMD EPYC).", "pydefect, finite-size charge corrections, 60 runs: 2 to 15 s each on 4 vCPUs, summing to 4.7 min.", "Its runs, timed or not, include those on the perfect crystal, and any on an element, but not those behind its hull of competing phases."]}}